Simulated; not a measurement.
{"formula": "Tl2MgMnCl6", "space_group": "P2_1/c", "property": "relaxed structure and formation energy", "method": {"name": "r²SCAN+U+rVV10 (U = 1.7 eV on Mn)", "program": "our DFT code", "known_error": "On oxides and halides with a U in our tests, it missed measured formation enthalpies by 0.03 eV per atom and volumes by 2% on average. Its competing phases and elements may have used any of our builds. Put on one zero, their energies agreed within 0.13 meV per atom in nine of ten, but about one magnetic run in fifty ended in another state."}, "notes": ["A learned potential took the relaxation's first steps, and DFT finished it. No distortion of lower symmetry was looked for, except any that an order of spins or orbitals brings, so the crystal may be unstable against one.", "The values with spin–orbit coupling rest on a further run, with no atom moved and the spins started along c. All the others leave it out. In our tests on six compounds, our DFT code and VASP differed by 0.01 eV per atom on average in the coupling's effect on the formation energy.", "The hull is built from a list of measured and predicted phases of these elements, in the same method. Most of those were relaxed by a learned potential and then loosely by DFT, which in a few left the potential's cell as it was.", "The energies of the metals with a U, and of O₂, F₂ and Cl₂, each have a shift that is fitted to measured formation enthalpies.", "A label such as Cl1 counts that element's sites, in the structure's order.", "The formation energy is relative to hcp Tl, hcp Mg, Mn's fitted energy and Cl₂'s fitted energy.", "Our list of phases has no other structure of this formula, so none was compared.", "In our tests on five chlorides and bromides, the gap in r²SCAN with a U was up to 1.5 eV too narrow.", "With spin–orbit coupling a gap in r²SCAN+U+rVV10 is usually too narrow, so it needn't be nearer the real one than the gap without.", "r²SCAN+U+rVV10 can choose the wrong magnetic order, or give one to a crystal that really has none."], "structure": {"cell": {"a": 7.001, "b": 7, "c": 12.185, "beta": 125.06}, "sites": [["Tl", "4e", 0.254, 0.0257, 0.75], ["Mg", "2a", 0, 0, 0], ["Mn", "2d", 0.5, 0, 0.5], ["Cl", "4e", 0.2067, 0.0007, 0.2483], ["Cl", "4e", 0.2384, 0.721, 0.0207], ["Cl", "4e", 0.2998, 0.2179, 0.021]], "relaxed_in": "r²SCAN+U+rVV10 (U = 1.7 eV on Mn)", "before_relaxation": {"source": "a calculated one from the Alexandria database", "space_group": "P2_1/c", "cell": {"a": 7.1, "b": 7.114, "c": 12.338, "beta": 125.12}, "sites": [["Tl", "4e", 0.2546, 0.0274, 0.7501], ["Mg", "2a", 0, 0, 0], ["Mn", "2d", 0.5, 0, 0.5], ["Cl", "4e", 0.2079, 0.0026, 0.2493], ["Cl", "4e", 0.2425, 0.7227, 0.0208], ["Cl", "4e", 0.2983, 0.2218, 0.021]]}}, "values": {"formation_energy_eV_per_atom": -1.619, "energy_above_hull_meV_per_atom": 13, "band_gap_eV": 4.46, "gap_is_direct": false, "least_direct_gap_eV": 4.64, "density_g_per_cm3": 4.76, "volume_Å3_per_atom": 24.44, "magnetic_order": "antiferromagnetic", "kind_of_order_is_decided_in_this_method": true, "net_moment_μB_per_formula_unit": 0.0, "formation_energy_with_spin_orbit_eV_per_atom": -1.58, "band_gap_with_spin_orbit_eV": 4.14, "dimensions_of_bonding": 3, "is_polar": false, "nearest_neighbours_Å": {"Mg–Cl": 2.49, "Mn–Cl": 2.52, "Tl–Cl": 3.23}, "neighbours": {"Tl": "10 Cl at 3.23 to 3.77 Å [2 more Cl at 3.98 Å]", "Mg": "6 Cl at 2.49 Å [MgCl₆ octahedron]", "Mn": "6 Cl (4 at 2.52 and 2 at 2.53 Å) [MnCl₆ octahedron]", "Cl1": "1 Mg at 2.49 Å, 1 Mn at 2.53 Å and 4 Tl at 3.24 to 3.77 Å", "Cl2": "1 Mg at 2.49 Å, 1 Mn at 2.52 Å and 3 Tl (1 at 3.23, 1 at 3.40 and 1 at 3.49 Å)", "Cl3": "1 Mg at 2.49 Å, 1 Mn at 2.52 Å and 3 Tl (1 at 3.23, 1 at 3.41 and 1 at 3.48 Å)"}, "lowest_mixture_of_other_formulas": [{"formula": "TlMgCl3", "space_group": "Pnma", "share_of_atoms": 0.5, "formation_energy_eV_per_atom": -1.783, "structure_is_from": "OQMD"}, {"formula": "TlMnCl3", "space_group": "Pnma", "share_of_atoms": 0.5, "formation_energy_eV_per_atom": -1.48, "structure_is_from": "the Materials Project"}], "energy_above_that_mixture_meV_per_atom": 13}, "notes_on_the_results": {"notes": ["Through its 10 Cl, Tl shares faces with 2 Tl, 2 Mg and 2 Mn, edges with 4 Tl, 2 Mg and 2 Mn, and corners with 8 Tl. Through its 6 Cl, Mg shares faces with 4 Tl, edges with 4 Tl, and corners with 6 Mn. Through its 6 Cl, Mn shares faces with 4 Tl, edges with 4 Tl, and corners with 6 Mg.", "Occupations of the d shells' natural orbitals, out of 1 for each spin, with U = 1.7 eV on Mn: Mn, majority 1.00 × 3, 0.99 × 2 and minority 0.09 × 2, 0.03 × 3.", "The band gap is indirect, from Γ to the zone-boundary point k = (0.5, 0.5, −0.5). The least direct gap lies at Γ. Here k is in the reciprocal axes of the conventional cell."]}, "run_times": {"relaxation_and_ground_state": ["The learned potential PET-OMat, first guess at the structure, which DFT may not use (20 atoms): 11 s on 4 vCPUs (Intel Xeon).", "Our DFT code, r²SCAN+U+rVV10 single point, 10 runs (spin-polarised): from 6 s (20 atoms, 18 k-points, light settings) to 14 s (20 atoms, 24 k-points) on 16 vCPUs (Intel Xeon), summing to 1.8 min.", "Our DFT code, r²SCAN+U+rVV10 single point (20 atoms, 16 k-points, spin-polarised, light settings): 16 s on 4 vCPUs (AMD EPYC).", "Our DFT code, r²SCAN+U+rVV10 relaxation, 3 runs (20 atoms, spin-polarised): from 26 s (24 k-points, 8 steps) to 32 s (90 k-points, 2 steps) on 16 vCPUs (Intel Xeon), summing to 85 s.", "Our DFT code, r²SCAN+U+rVV10 single point with band energies, 3 runs (20 atoms, spin-polarised): from 19 s (18 k-points, bands at 10 k-points) to 60 s (90 k-points, bands at 107 k-points) on 16 vCPUs (Intel Xeon), summing to 2.2 min.", "Our DFT code, r²SCAN+U+rVV10+SOC single point with band energies, 2 runs (20 atoms, 18 k-points): 21 s (bands at 10 k-points) and 47 s (with a search for the band edges over many further k-points) on 16 vCPUs (Intel Xeon).", "Together these used 1.8 vCPU-hours."]}}